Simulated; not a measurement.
{"formula": "Ti3AlN", "space_group": "Cmcm", "property": "orbital make-up of the electronic states", "method": {"name": "r²SCAN, with Löwdin's projections of the states", "program": "our DFT code", "known_error": "In our tests on 61 crystals, our DFT code and VASP agreed within 0.05 eV on a centre and 1 point on a share nine times in ten, but another choice of orbitals often changes a share by 10 to 60% of itself, and typically moves a centre by 0.1 eV, or by 0.3 for an early metal's d and 0.7 for a metal's p."}, "notes": ["Our DFT code projects the states on free atoms' orbitals, made orthogonal by Löwdin's method, and our own script averages over energy, so counts and shares are approximate.", "A shell's centre is the mean energy of the middle 80% of its filled states, over all its element's atoms, and its marks are the means around their 10% and 90% points. Its count includes its share of the bonds, so a formally empty shell has one too.", "What a shell has below the lowest energy that is counted, as in the 2s bands of N, O and F, is left out, so its count can be short.", "Energies are from the Fermi level, and states are counted down to −12 eV. A shell may have gaps between its marks, so its centre is a mean and needn't be a level. Weight in a distant band can pull a mark far out, and the centre too.", "Densities of states are of both spins, and are converged to about 5%, except beside narrow peaks and in dips. Those at the Fermi level are averaged over about 0.1 eV, so beside a steep edge they take in its tail.", "The rest of the states lies in shells that aren't named, such as most elements' outer s, or in no orbital, as between the atoms. Most metals' empty p shells aren't projected on, so their neighbours' counts and shares take in part of that weight."], "structure": {"cell": {"a": 3.057, "b": 10.737, "c": 8.417}, "sites": [["Ti", "4c", 0, 0.036, 0.25], ["Ti", "8f", 0, 0.3749, 0.0353], ["Al", "4c", 0, 0.7482, 0.25], ["N", "4a", 0, 0, 0]], "relaxed_in": "r²SCAN", "starting_structure": "a calculated one from the Alexandria database"}, "values": {"filled_shells": {"Ti 3d": {"electrons_per_atom": 2.8, "centre_eV": -1.87, "lower_mark_eV": -5.4, "upper_mark_eV": -0.3}, "Al 3p": {"electrons_per_atom": 2.6, "centre_eV": -2.35, "lower_mark_eV": -5.4, "upper_mark_eV": -1.0}, "N 2p": {"electrons_per_atom": 4.1, "centre_eV": -5.24, "lower_mark_eV": -6.2, "upper_mark_eV": -4.0}}, "states_at_the_fermi_level_per_eV_per_atom": 0.55, "mean_states_per_eV_per_atom_in_ranges_from_the_fermi_level": {"−1.5 to 0 eV": 0.74, "−0.3 to 0 eV": 0.65, "0 to 0.3 eV": 0.51, "0 to 1.5 eV": 0.69}, "shares_at_the_fermi_level_percent": {"Ti 3d": 88, "Al 3p": 6, "N 2p": 1, "the rest": 5}, "states_at_the_fermi_level_per_eV_per_atom_of_its_element": {"Ti 3d": 0.81, "Al 3p": 0.16, "N 2p": 0.036}}, "ground_state": {"method": "r²SCAN", "program": "our DFT code", "energy_above_hull_meV_per_atom": 0, "magnetic_order": "none"}, "notes_on_the_results": {"notes": ["Within 1.5 eV of the Fermi level the density of states, per eV and atom and averaged over about 0.1 eV, is highest (1.05) at the upper end of that range. Within 1.5 eV of the Fermi level it is lowest (0.50) at +0.15 eV."]}, "run_times": {"this_property": ["Our DFT code, r²SCAN single point with density of states (10 atoms, 720 k-points, 3,872-point k-mesh for the density of states): 24 s on 16 vCPUs (AMD EPYC)."]}}